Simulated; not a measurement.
{"formula": "Ni3O2(BO3)", "space_group": "Pbam", "property": "relaxed structure and formation energy", "method": {"name": "r²SCAN+U (U = 2.4 eV on Ni)", "program": "dft", "known_error": "On oxides and halides with a U in our tests, it missed measured formation enthalpies by 0.03 eV per atom and volumes by 1% on average. Its competing phases and elements may have used any of our builds. Put on one zero, their energies agreed within 0.13 meV per atom in nine of ten, but about one magnetic run in fifty ended in another state."}, "notes": ["A learned potential took the relaxation's first steps, and DFT finished it. No distortion of lower symmetry was looked for, except any that an order of spins or orbitals brings, so the crystal may be unstable against one.", "The hull is built from a list of measured and predicted phases of these elements, in the same method. Most of those were relaxed by a learned potential and then loosely by DFT, which in a few left the potential's cell as it was.", "The energies of the metals with a U, and of O₂, F₂ and Cl₂, each have a shift that is fitted to measured formation enthalpies.", "The states at the Fermi level are averaged over about 0.1 eV.", "A label such as Ni1 counts that element's sites, in the structure's order.", "The formation energy is relative to Ni's fitted energy, α-rhombohedral B and O₂'s fitted energy.", "The relaxed crystal is itself among the listed phases, one from the Materials Project.", "r²SCAN+U can choose the wrong magnetic order, or give one to a crystal that really has none."], "caution": "Some of these results are doubtful; see the notes after them.", "values": {"formation_energy_eV_per_atom": -1.611, "energy_above_hull_meV_per_atom": 0, "band_gap_eV": 0.0, "states_at_fermi_level_per_eV_per_atom": 0.13, "unenhanced_sommerfeld_coefficient_mJ_per_K2_per_mol_of_atoms": 0.32, "density_g_per_cm3": 5.41, "volume_Å3_per_atom": 9.1, "magnetic_order": "ferrimagnetic", "kind_of_order_is_decided_in_this_method": true, "net_moment_μB_per_formula_unit": 3.0, "dimensions_of_bonding": 3, "is_polar": false, "nearest_neighbours_Å": {"B–O": 1.37, "Ni–O": 1.93}, "neighbours": {"Ni1": "6 O (2 at 2.05 and 4 at 2.06 Å) and 2 Ni at 2.73 Å [NiO₆ octahedron, angles 83 to 97°]", "Ni2 and Ni4": "6 O at 1.95 to 2.09 Å [NiO₆ octahedron, angles 83 to 97°]", "Ni3": "6 O at 1.93 to 2.09 Å and 1 Ni at 2.73 Å [NiO₆ octahedron, angles 83 to 100°]", "B": "3 O (1 at 1.37 and 2 at 1.38 Å)", "O1, O2 and O3": "1 B at 1.37 to 1.38 Å and 3 Ni at 2.05 to 2.09 Å", "O4": "4 Ni (2 at 1.93, 1 at 1.95 and 1 at 2.02 Å)", "O5": "5 Ni (2 at 2.00, 1 at 2.02 and 2 at 2.06 Å)"}, "lowest_mixture_of_other_formulas": [{"formula": "Ni2O(BO3)", "space_group": "P2_1/c", "share_of_atoms": 0.518, "formation_energy_eV_per_atom": -1.682, "structure_is_by_analogy": true}, {"formula": "Ni7O8", "space_group": "Fm-3m", "share_of_atoms": 0.278, "formation_energy_eV_per_atom": -1.166, "structure_is_from": "our own calculations"}, {"formula": "Ni3(BO3)2", "space_group": "Pnnm", "share_of_atoms": 0.204, "formation_energy_eV_per_atom": -1.901, "structure_is_from": "the Materials Project"}], "energy_above_that_mixture_meV_per_atom": -28}, "structure": {"cell": {"a": 9.059, "b": 12.252, "c": 2.95}, "sites": [["Ni", "2a", 0, 0, 0], ["Ni", "2d", 0, 0.5, 0.5], ["Ni", "4g", 0.2412, 0.3859, 0], ["Ni", "4h", 0.0003, 0.2198, 0.5], ["B", "4g", 0.2242, 0.6385, 0], ["O", "4g", 0.1232, 0.1401, 0], ["O", "4g", 0.1482, 0.7358, 0], ["O", "4g", 0.149, 0.5415, 0], ["O", "4h", 0.1101, 0.3566, 0.5], ["O", "4h", 0.117, 0.9201, 0.5]], "relaxed_in": "r²SCAN+U (U = 2.4 eV on Ni)", "before_relaxation": {"source": "a calculated one from the Materials Project", "space_group": "Pbam", "cell": {"a": 9.044, "b": 12.155, "c": 2.939}, "sites": [["Ni", "2a", 0, 0, 0], ["Ni", "2d", 0, 0.5, 0.5], ["Ni", "4g", 0.2411, 0.3862, 0], ["Ni", "4h", 0.0014, 0.22, 0.5], ["B", "4g", 0.2237, 0.6391, 0], ["O", "4g", 0.1237, 0.1407, 0], ["O", "4g", 0.1471, 0.737, 0], ["O", "4g", 0.148, 0.5412, 0], ["O", "4h", 0.1104, 0.3566, 0.5], ["O", "4h", 0.1144, 0.9204, 0.5]]}}, "notes_on_the_results": {"notes": ["Through its 6 O, each Ni shares edges with 6 to 8 Ni, and corners with 2 to 4 Ni (Ni–O–Ni 118 to 163°) and 2 to 4 B. Through its 3 O, B shares corners with 9 Ni.", "Another structure of this formula, one built by analogy with a form of Fe₃BO₅, in space group P2/m, lies 3 meV per atom above the crystal, which counts as a tie, and has nearly the same volume.", "Occupations of the d shells' natural orbitals, out of 1 for each spin, with U = 2.4 eV on Ni: Ni1, majority 1.00 × 3, 0.98, 0.96 and minority 1.00 × 3, 0.16, 0.15; Ni2, majority 1.00 × 3, 0.99 × 2 and minority 1.00, 0.98, 0.97, 0.17, 0.13; Ni3, majority 1.00 × 3, 0.99, 0.78 and minority 1.00 × 3, 0.24, 0.18; Ni4, majority 1.00 × 3, 0.99, 0.95 and minority 1.00 × 2, 0.99, 0.18, 0.13.", "The electrons with a U may settle in several states, and this is the lowest that a search found in this cell.", "Its Fermi level lies about 1.1 eV below a gap of about 1.3 eV, with 4 holes between them for every 36 atoms.", "The crystal comes out as a metal with its U, which suits insulators: a U favours moments, and an order of charges or orbitals that would open a gap can be missed."]}, "run_times": {"relaxation_and_ground_state": ["The learned potential PET-OMat, first guess at the structure, which DFT may not use (36 atoms): 11 s on 4 vCPUs (Intel Xeon).", "r²SCAN+U single point, 17 runs (spin-polarised): from 3 s (36 atoms, 32 k-points) to 5 s (72 atoms, 36 k-points, light settings) on one H100 GPU, summing to 75 s.", "r²SCAN+U single point, 30 runs (light settings): from 28 s to 4.5 min (both of those: 36 atoms, 60 k-points, spin-polarised) on 4 vCPUs, summing to 44 min.", "r²SCAN+U single point, 24 runs (spin-polarised): from 13 s (36 atoms, 60 k-points, light settings) to 3.2 min (36 atoms, 264 k-points) on 16 vCPUs (Intel Xeon), summing to 26 min.", "r²SCAN+U search for the lowest filling of the orbitals (36 atoms, 10 k-points, spin-polarised, light settings): 4 s on one H100 GPU.", "r²SCAN+U search for the lowest filling of the orbitals (36 atoms, 10 k-points, spin-polarised, light settings): 30 s on 16 vCPUs (Intel Xeon).", "r²SCAN+U relaxation, 3 runs (36 atoms, spin-polarised): from 6 s (108 k-points, 7 steps) to 7 s (264 k-points, 5 steps) on one H100 GPU, summing to 19 s.", "r²SCAN+U relaxation, 3 runs (36 atoms, 108 k-points, spin-polarised): from 2.4 min (6 steps) to 4.8 min (7 steps) on 16 vCPUs (Intel Xeon), summing to 12 min.", "r²SCAN+U single point with band energies (36 atoms, 264 k-points, bands at 147 k-points, spin-polarised): 3.7 min on 16 vCPUs (Intel Xeon).", "r²SCAN+U single point with band energies (36 atoms, 264 k-points, bands at 26 k-points, spin-polarised): 4 s on one H100 GPU.", "Together these used 14 vCPU-hours and 1.7 min of an H100."]}}